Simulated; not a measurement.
{"formula": "ZrReSi", "space_group": "P-62m", "property": "Bader charges", "method": {"name": "r²SCAN, with Bader's analysis of the density", "program": "our DFT code", "known_error": "In our tests on over 100 crystals, our DFT code's and VASP's mean charges of an element differed by 0.01 e in the median, and by about 0.3 e at most, in perchlorates, where our DFT code's match a calculation with all the electrons."}, "notes": ["Sites are numbered by element in the order of the structure's list, and are given only where an element's atoms differ by 0.05 e or more.", "A Bader charge is not an oxidation state: in a salt it's usually smaller, and in an alloy it also counts how the atoms share the space.", "Our own script averages the atoms' charges, and gives any maximum of the density on a bond between two like atoms of a non-metal or metalloid to those atoms.", "Electrons between the atoms, as in an electride, count as an atom's unless the density has a maximum there.", "The values leave out spin–orbit coupling."], "structure": {"cell": {"a": 6.972, "c": 3.423}, "sites": [["Zr", "3f", 0.4035, 0, 0], ["Re", "3g", 0.7461, 0, 0.5], ["Si", "1a", 0, 0, 0], ["Si", "2d", "1/3", "2/3", 0.5]], "relaxed_in": "r²SCAN", "starting_structure": "a calculated one from the Materials Project"}, "values": {"mean_charges_e": {"Zr": 1.61, "Re": -0.93, "Si": -0.69}, "charges_of_unlike_sites_e": {"Si1": 0.01, "Si2": -1.03}, "mean_basin_volumes_Å3": {"Zr": 12.6, "Re": 20.1, "Si": 15.4}}, "ground_state": {"method": "r²SCAN", "program": "our DFT code", "energy_above_hull_meV_per_atom": 0, "magnetic_order": "none"}, "run_times": {"this_property": ["Our DFT code, r²SCAN single point with Bader charges (9 atoms, 735 k-points): 34 s on 4 vCPUs (AMD EPYC)."]}}